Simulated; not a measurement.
{"material": "Al₀.₈₁₂₅Ga₀.₁₈₇₅N/Al₀.₅Ga₀.₅N on AlN(0001)", "family": "junctions of wurtzite nitrides and oxides", "design": {"substrate": "AlN", "face": "0001", "first": "Al0.8125Ga0.1875N", "second": "Al0.5Ga0.5N"}, "junction": "Al₀.₈₁₂₅Ga₀.₁₈₇₅N/Al₀.₅Ga₀.₅N on AlN(0001)", "substrate": "AlN", "face": "0001", "method": "VASP. Each layer is strained to the substrate's lattice and relaxed in r²SCAN+rVV10. Its band edges are HSE06's, plus the shift that spin–orbit coupling gives the valence edge in r²SCAN. A superlattice of the two, relaxed in r²SCAN, lines them up. An alloy's conduction edge is the centre of its lowest unfolded valley.", "check_against_measurements": {"summary": "Against ten measured wurtzite junctions, all with GaN or ZnO as one side, changes in the barrier for holes were worse than predicting none. That comes from ScAlN on GaN, which missed a second-hand value (Jin et al., 2020, as quoted by Lonergan et al., 2026) by 0.79 eV. Our DFT code gives the same barrier within 0.01, and the cause is unchecked. Scandium was left out of these rules after that was seen. The other nine missed by 0.07 on average, where their measured barriers average only 0.11 and none is over 0.25, so they miss the bar too. Of four barriers for electrons, two came out at about half the measured value, and one at over twice it. Larger barriers are unchecked, and the gaps weren't scored.", "properties": {"barrier for electrons": {"bar": "missed, with only four measured junctions against the six needed, which were 0.18 eV off on barriers that average 0.33", "least_change_taken_as_resolved": "0.35 eV"}, "barrier for holes": {"bar": "missed, with an error in a change of 0.25 eV, or 0.09 without one junction with scandium, where predicting no change has 0.17 and the bar is half of that", "least_change_taken_as_resolved": "0.35 eV"}}, "failed": {"barrier for holes, counting one junction with scandium, which was then left out of the family": "an error in a change of 0.25 eV, against a bar of 0.09 and 0.17 for predicting no change"}}, "limits": "The atoms are at rest and the interfaces abrupt. Each layer is taken as coherent and uniform, whether or not it could be grown so. This method's gaps are mostly too small, by up to about 0.3 eV in cubic III–V compounds, 0.5 in cubic II–VI ones and 0.9 in ZnO, so it can close a narrow gap that is really open. On this polar face the layers' polarisation gives them fields. The barriers are the steps at the interfaces, without those. An alloy's small cell can split its top valence bands without any strain, which lifts its valence edge. The small cell also mixes the valleys, so the conduction edge can lie 0.3 eV above the cell's lowest level, and is then uncertain by about 0.1. The line-up is the mean over two cuts of the alloy's cell, of which the first is shown.", "definition": "A barrier is the step in energy that a carrier meets in passing from the first layer into the second, as the mean of the superlattice's two interfaces. For electrons it is the second layer's conduction edge less the first's, and for holes the first layer's valence edge less the second's.", "barriers_eV": {"HSE06": {"electrons": -0.449, "holes": -0.365}, "HSE06 with spin–orbit coupling": {"electrons": -0.449, "holes": -0.363}}, "alignment_as_calculated": "of type I, with both carriers in the second layer", "fields_along_0001_in_the_superlattices_layers_MV_per_cm": [1.7, -2.1], "first_layer": {"material": "Al0.8125Ga0.1875N", "cell": "one special quasirandom structure of 32 atoms", "unstrained_a_by_Vegards_law_A": 3.117, "mean_strain_in_plane_percent": -0.48, "strain_along_growth_axis_percent": 0.36, "mean_tensile_stress_in_plane_GPa": -2.2, "mean_bond_lengths_A": {"Al–N": 1.886, "Ga–N": 1.936}, "band_gap_eV": {"HSE06": 5.183, "HSE06 with spin–orbit coupling": 5.18}, "HSE06_valleys_above_conduction_edge_eV": {"Γ": [0.0], "U": [0.96, 0.95, 0.95], "K": [1.15], "M": [1.86, 1.8, 1.8]}, "r2SCAN_splitting_of_top_two_valence_bands_by_strain_and_the_cells_low_symmetry_eV": 0.014, "structure_before_relaxing": {"cell_A": [[6.204, 0.0, 0.0], [-3.102, 5.373, 0.0], [0.0, 0.0, 10.049]], "symbols": ["Al", "N", "Al", "N", "Al", "N", "Al", "N", "Al", "N", "Al", "N", "Al", "N", "Ga", "N", "Ga", "N", "Al", "N", "Al", "N", "Al", "N", "Ga", "N", "Al", "N", "Al", "N", "Al", "N"], "positions_A": [[-0.0, 1.791, 1.256], [-0.0, 1.791, 3.14], [1.551, 0.895, 3.768], [1.551, 0.895, 0.628], [-0.0, 1.791, 6.281], [-0.0, 1.791, 8.165], [1.551, 0.895, 8.793], [1.551, 0.895, 5.653], [-1.551, 4.477, 1.256], [-1.551, 4.477, 3.14], [-0.0, 3.582, 3.768], [-0.0, 3.582, 0.628], [-1.551, 4.477, 6.281], [-1.551, 4.477, 8.165], [-0.0, 3.582, 8.793], [-0.0, 3.582, 5.653], [3.102, 1.791, 1.256], [3.102, 1.791, 3.14], [4.653, 0.895, 3.768], [4.653, 0.895, 0.628], [3.102, 1.791, 6.281], [3.102, 1.791, 8.165], [4.653, 0.895, 8.793], [4.653, 0.895, 5.653], [1.551, 4.477, 1.256], [1.551, 4.477, 3.14], [3.102, 3.582, 3.768], [3.102, 3.582, 0.628], [1.551, 4.477, 6.281], [1.551, 4.477, 8.165], [3.102, 3.582, 8.793], [3.102, 3.582, 5.653]]}, "structure_after_relaxing": {"cell_A": [[6.204, 0.0, 0.0], [-3.102, 5.373, 0.0], [0.0, 0.0, 10.056]], "symbols": ["Al", "N", "Al", "N", "Al", "N", "Al", "N", "Al", "N", "Al", "N", "Al", "N", "Ga", "N", "Ga", "N", "Al", "N", "Al", "N", "Al", "N", "Ga", "N", "Al", "N", "Al", "N", "Al", "N"], "positions_A": [[0.002, 1.785, 1.258], [-0.001, 1.787, 3.159], [1.547, 0.893, 3.771], [1.517, 0.876, 0.622], [0.001, 1.789, 6.264], [0.003, 1.753, 8.15], [1.548, 0.894, 8.776], [1.551, 0.895, 5.663], [-1.556, 4.482, 1.258], [-1.555, 4.479, 3.159], [-0.006, 3.578, 3.767], [-0.032, 3.563, 0.682], [-1.552, 4.479, 6.264], [-1.583, 4.499, 8.15], [-0.003, 3.58, 8.783], [-0.003, 3.58, 5.667], [3.103, 1.792, 1.252], [3.103, 1.791, 3.209], [4.657, 0.9, 3.784], [4.688, 0.916, 0.598], [3.1, 1.79, 6.272], [3.098, 1.789, 8.176], [4.654, 0.897, 8.762], [4.652, 0.899, 5.674], [1.559, 4.482, 1.266], [1.554, 4.479, 3.22], [3.108, 3.583, 3.784], [3.137, 3.602, 0.598], [1.551, 4.477, 6.26], [1.581, 4.495, 8.153], [3.104, 3.582, 8.762], [3.104, 3.58, 5.674]]}}, "second_layer": {"material": "Al0.5Ga0.5N", "cell": "one special quasirandom structure of 32 atoms", "unstrained_a_by_Vegards_law_A": 3.142, "mean_strain_in_plane_percent": -1.27, "strain_along_growth_axis_percent": 0.79, "mean_tensile_stress_in_plane_GPa": -6.0, "mean_bond_lengths_A": {"Al–N": 1.881, "Ga–N": 1.932}, "band_gap_eV": {"HSE06": 4.369, "HSE06 with spin–orbit coupling": 4.367}, "HSE06_valleys_above_conduction_edge_eV": {"Γ": [0.0], "U": [1.34, 1.36, 1.35], "K": [1.73], "M": [2.31, 2.36, 2.34]}, "r2SCAN_splitting_of_top_two_valence_bands_by_strain_and_the_cells_low_symmetry_eV": 0.024, "structure_before_relaxing": {"cell_A": [[6.204, 0.0, 0.0], [-3.102, 5.373, 0.0], [0.0, 0.0, 10.23]], "symbols": ["Al", "N", "Al", "N", "Ga", "N", "Ga", "N", "Al", "N", "Al", "N", "Ga", "N", "Ga", "N", "Al", "N", "Ga", "N", "Al", "N", "Ga", "N", "Ga", "N", "Al", "N", "Ga", "N", "Al", "N"], "positions_A": [[-0.0, 1.791, 1.279], [-0.0, 1.791, 3.197], [1.551, 0.895, 3.836], [1.551, 0.895, 0.639], [-0.0, 1.791, 6.394], [-0.0, 1.791, 8.312], [1.551, 0.895, 8.952], [1.551, 0.895, 5.755], [-1.551, 4.477, 1.279], [-1.551, 4.477, 3.197], [-0.0, 3.582, 3.836], [-0.0, 3.582, 0.639], [-1.551, 4.477, 6.394], [-1.551, 4.477, 8.312], [-0.0, 3.582, 8.952], [-0.0, 3.582, 5.755], [3.102, 1.791, 1.279], [3.102, 1.791, 3.197], [4.653, 0.895, 3.836], [4.653, 0.895, 0.639], [3.102, 1.791, 6.394], [3.102, 1.791, 8.312], [4.653, 0.895, 8.952], [4.653, 0.895, 5.755], [1.551, 4.477, 1.279], [1.551, 4.477, 3.197], [3.102, 3.582, 3.836], [3.102, 3.582, 0.639], [1.551, 4.477, 6.394], [1.551, 4.477, 8.312], [3.102, 3.582, 8.952], [3.102, 3.582, 5.755]]}, "structure_after_relaxing": {"cell_A": [[6.204, 0.0, 0.0], [-3.102, 5.373, 0.0], [0.0, 0.0, 10.232]], "symbols": ["Al", "N", "Al", "N", "Ga", "N", "Ga", "N", "Al", "N", "Al", "N", "Ga", "N", "Ga", "N", "Al", "N", "Ga", "N", "Al", "N", "Ga", "N", "Ga", "N", "Al", "N", "Ga", "N", "Al", "N"], "positions_A": [[0.003, 1.789, 1.298], [0.032, 1.808, 3.186], [1.555, 0.896, 3.806], [1.553, 0.894, 0.707], [0.01, 1.792, 6.377], [0.005, 1.792, 8.314], [1.558, 0.897, 8.981], [1.589, 0.913, 5.702], [-1.559, 4.475, 1.295], [-1.557, 4.477, 3.196], [-0.007, 3.581, 3.807], [-0.036, 3.563, 0.695], [-1.553, 4.479, 6.377], [-1.585, 4.462, 8.326], [-0.005, 3.584, 8.981], [-0.002, 3.583, 5.691], [3.099, 1.798, 1.286], [3.068, 1.815, 3.171], [4.648, 0.903, 3.831], [4.652, 0.936, 0.687], [3.093, 1.796, 6.38], [3.095, 1.831, 8.276], [4.644, 0.903, 8.963], [4.618, 0.915, 5.775], [1.561, 4.472, 1.291], [1.556, 4.44, 3.235], [3.109, 3.576, 3.823], [3.141, 3.559, 0.623], [1.554, 4.467, 6.387], [1.583, 4.456, 8.342], [3.106, 3.574, 8.96], [3.105, 3.54, 5.709]]}}, "superlattice_before_relaxing": {"cell_A": [[6.204, 0.0, 0.0], [-3.102, 5.373, 0.0], [0.0, 0.0, 30.431]], "symbols": ["Al", "N", "Al", "N", "Al", "N", "Al", "N", "Al", "N", "Al", "N", "Al", "N", "Ga", "N", "Ga", "N", "Al", "N", "Al", "N", "Al", "N", "Ga", "N", "Al", "N", "Al", "N", "Al", "N", "Al", "N", "Al", "N", "Al", "N", "Al", "N", "Ga", "N", "Al", "N", "Ga", "N", "Al", "N", "Al", "N", "Al", "N", "Ga", "N", "Ga", "N", "Al", "N", "Al", "N", "Ga", "N", "Ga", "N", "Al", "N", "Ga", "N", "Al", "N", "Ga", "N", "Ga", "N", "Al", "N", "Ga", "N", "Al", "N", "Al", "N", "Al", "N", "Al", "N", "Al", "N", "Al", "N", "Ga", "N", "Ga", "N", "Al", "N"], "positions_A": [[0.002, 1.785, 1.258], [-0.001, 1.787, 3.159], [1.547, 0.893, 3.771], [1.517, 0.876, 0.622], [0.001, 1.789, 6.264], [0.003, 1.753, 8.15], [1.548, 0.894, 8.776], [1.551, 0.895, 5.663], [-1.556, 4.482, 1.258], [-1.555, 4.479, 3.159], [-0.006, 3.578, 3.767], [-0.032, 3.563, 0.682], [-1.552, 4.479, 6.264], [-1.583, 4.499, 8.15], [-0.003, 3.58, 8.783], [-0.003, 3.58, 5.667], [3.103, 1.792, 1.252], [3.103, 1.791, 3.209], [4.657, 0.9, 3.784], [4.688, 0.916, 0.598], [3.1, 1.79, 6.272], [3.098, 1.789, 8.176], [4.654, 0.897, 8.762], [4.652, 0.899, 5.674], [1.559, 4.482, 1.266], [1.554, 4.479, 3.22], [3.108, 3.583, 3.784], [3.137, 3.602, 0.598], [1.551, 4.477, 6.26], [1.581, 4.495, 8.153], [3.104, 3.582, 8.762], [3.104, 3.58, 5.674], [0.002, 1.785, 11.313], [-0.001, 1.787, 13.215], [1.547, 0.893, 13.826], [1.517, 0.876, 10.678], [-1.556, 4.482, 11.313], [-1.555, 4.479, 13.215], [-0.006, 3.578, 13.823], [-0.032, 3.563, 10.737], [3.103, 1.792, 11.307], [3.103, 1.791, 13.265], [4.657, 0.9, 13.84], [4.688, 0.916, 10.654], [1.559, 4.482, 11.321], [1.554, 4.479, 13.276], [3.108, 3.583, 13.84], [3.137, 3.602, 10.654], [0.003, 1.789, 16.381], [0.032, 1.808, 18.269], [1.555, 0.896, 18.89], [1.553, 0.894, 15.791], [0.01, 1.792, 21.46], [0.005, 1.792, 23.398], [1.558, 0.897, 24.064], [1.589, 0.913, 20.786], [-1.559, 4.475, 16.379], [-1.557, 4.477, 18.28], [-0.007, 3.581, 18.891], [-0.036, 3.563, 15.779], [-1.553, 4.479, 21.461], [-1.585, 4.462, 23.41], [-0.005, 3.584, 24.065], [-0.002, 3.583, 20.774], [3.099, 1.798, 16.37], [3.068, 1.815, 18.254], [4.648, 0.903, 18.915], [4.652, 0.936, 15.77], [3.093, 1.796, 21.464], [3.095, 1.831, 23.36], [4.644, 0.903, 24.047], [4.618, 0.915, 20.859], [1.561, 4.472, 16.375], [1.556, 4.44, 18.318], [3.109, 3.576, 18.907], [3.141, 3.559, 15.706], [1.554, 4.467, 21.471], [1.583, 4.456, 23.426], [3.106, 3.574, 24.043], [3.105, 3.54, 20.793], [0.003, 1.789, 26.613], [0.032, 1.808, 28.501], [1.555, 0.896, 29.122], [1.553, 0.894, 26.023], [-1.559, 4.475, 26.61], [-1.557, 4.477, 28.512], [-0.007, 3.581, 29.123], [-0.036, 3.563, 26.01], [3.099, 1.798, 26.602], [3.068, 1.815, 28.486], [4.648, 0.903, 29.147], [4.652, 0.936, 26.002], [1.561, 4.472, 26.607], [1.556, 4.44, 28.55], [3.109, 3.576, 29.138], [3.141, 3.559, 25.938]]}, "superlattice_after_relaxing": {"cell_A": [[6.204, 0.0, 0.0], [-3.102, 5.373, 0.0], [0.0, 0.0, 30.431]], "symbols": ["Al", "N", "Al", "N", "Al", "N", "Al", "N", "Al", "N", "Al", "N", "Al", "N", "Ga", "N", "Ga", "N", "Al", "N", "Al", "N", "Al", "N", "Ga", "N", "Al", "N", "Al", "N", "Al", "N", "Al", "N", "Al", "N", "Al", "N", "Al", "N", "Ga", "N", "Al", "N", "Ga", "N", "Al", "N", "Al", "N", "Al", "N", "Ga", "N", "Ga", "N", "Al", "N", "Al", "N", "Ga", "N", "Ga", "N", "Al", "N", "Ga", "N", "Al", "N", "Ga", "N", "Ga", "N", "Al", "N", "Ga", "N", "Al", "N", "Al", "N", "Al", "N", "Al", "N", "Al", "N", "Al", "N", "Ga", "N", "Ga", "N", "Al", "N"], "positions_A": [[0.008, 1.795, 1.254], [0.004, 1.793, 3.155], [1.547, 0.892, 3.774], [1.515, 0.874, 0.605], [0.002, 1.789, 6.269], [0.003, 1.753, 8.154], [1.55, 0.894, 8.783], [1.551, 0.894, 5.664], [-1.55, 4.478, 1.244], [-1.55, 4.477, 3.15], [-0.005, 3.579, 3.776], [-0.038, 3.559, 0.611], [-1.551, 4.48, 6.271], [-1.582, 4.498, 8.155], [-0.001, 3.58, 8.795], [-0.002, 3.581, 5.672], [3.092, 1.792, 1.262], [3.101, 1.792, 3.213], [4.659, 0.899, 3.779], [4.686, 0.916, 0.652], [3.101, 1.789, 6.275], [3.1, 1.789, 8.178], [4.656, 0.897, 8.772], [4.655, 0.898, 5.67], [1.549, 4.467, 1.257], [1.552, 4.474, 3.214], [3.109, 3.585, 3.785], [3.138, 3.599, 0.594], [1.553, 4.478, 6.267], [1.583, 4.495, 8.158], [3.105, 3.582, 8.772], [3.106, 3.581, 5.675], [0.004, 1.783, 11.326], [0.002, 1.786, 13.226], [1.546, 0.891, 13.85], [1.518, 0.877, 10.682], [-1.555, 4.484, 11.324], [-1.554, 4.482, 13.222], [-0.01, 3.578, 13.836], [-0.031, 3.563, 10.748], [3.103, 1.791, 11.323], [3.102, 1.79, 13.28], [4.66, 0.903, 13.859], [4.689, 0.916, 10.663], [1.56, 4.483, 11.337], [1.554, 4.48, 13.294], [3.113, 3.585, 13.854], [3.138, 3.602, 10.663], [0.005, 1.793, 16.362], [0.034, 1.811, 18.257], [1.555, 0.897, 18.879], [1.548, 0.892, 15.75], [0.009, 1.792, 21.452], [0.003, 1.791, 23.397], [1.558, 0.897, 24.059], [1.589, 0.914, 20.78], [-1.55, 4.48, 16.368], [-1.552, 4.479, 18.273], [-0.007, 3.581, 18.884], [-0.04, 3.561, 15.729], [-1.555, 4.479, 21.45], [-1.587, 4.461, 23.408], [-0.006, 3.584, 24.058], [-0.002, 3.583, 20.771], [3.098, 1.793, 16.353], [3.067, 1.812, 18.243], [4.648, 0.905, 18.9], [4.656, 0.938, 15.746], [3.094, 1.797, 21.453], [3.095, 1.832, 23.357], [4.642, 0.903, 24.047], [4.618, 0.915, 20.851], [1.551, 4.474, 16.362], [1.552, 4.441, 18.31], [3.109, 3.576, 18.887], [3.142, 3.565, 15.737], [1.555, 4.468, 21.462], [1.584, 4.456, 23.426], [3.105, 3.574, 24.042], [3.104, 3.54, 20.781], [0.004, 1.791, 26.612], [0.035, 1.811, 28.501], [1.547, 0.892, 29.131], [1.553, 0.893, 26.026], [-1.558, 4.474, 26.61], [-1.554, 4.475, 28.516], [-0.012, 3.576, 29.14], [-0.037, 3.562, 26.01], [3.097, 1.797, 26.611], [3.064, 1.813, 28.506], [4.654, 0.903, 29.143], [4.65, 0.936, 26.012], [1.557, 4.47, 26.611], [1.55, 4.435, 28.563], [3.11, 3.58, 29.14], [3.139, 3.558, 25.946]]}, "run_times": ["r²SCAN+rVV10 relaxation of a strained layer in VASP, 2 runs (32 atoms): 638 to 785 s each on 16 vCPUs (AMD EPYC).", "r²SCAN and HSE06 levels of a strained layer in VASP, 2 runs (32 atoms): 1,143 to 1,440 s each on 16 vCPUs (AMD EPYC).", "r²SCAN levels of a strained layer, without and with spin–orbit coupling, in VASP, 2 runs (32 atoms): 364 to 1,133 s each on 16 vCPUs (AMD EPYC, Intel Xeon).", "r²SCAN relaxation of the superlattice in VASP, 2 runs (96 atoms): 634 to 639 s each on 60 vCPUs (Intel Xeon)."]}